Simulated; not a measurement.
{"formula": "Li2SrGeS4", "space_group": "I-42m", "property": "point defect", "of": {"defect": "Na on Sr's site"}, "method": {"name": "HSE06 supercell at one k-point, with the atoms held where r²SCAN left them after a search in PBEsol, and corrected for its size", "program": "VASP 6.6.1, with our DFT code for the band gap and the permittivities, and pydefect 0.10.1 for the correction", "known_error": "Only two deep acceptors' levels were checked, which were 0.06 and 0.13 eV deeper than measured; it binds localised holes less deeply than our study in r²SCAN, by up to 2 eV in the widest gaps."}, "notes": ["Charges from +3 to −1 were calculated, in a supercell of 48 atoms whose images lie 10.2 Å apart. There, at one mean-value k-point, away from Γ, VASP relaxed 16 defect structures with PBEsol, and then, with r²SCAN, the best at each charge that the defect held. A relaxation stops, often at its first step in the second functional, once it is predicted to gain under 4 meV more in the first or 8 meV in the second, and that gain is counted. One that runs out of steps may have up to 50 meV left. The size correction (after Kumagai and Oba) uses a static permittivity of 8.7 to 9.9 by axis.", "This Na has no valence electron left to give once the defect's charge is −1, so at +1 the further holes are on the host's atoms. Only the nearest neighbours are listed, so longer bonds may be left out.", "The remaining notes are on the crystal's structure and ground state.", "The gap in r²SCAN is typically 20 to 30% too narrow, by our tests."], "caution": "Some of these results are doubtful; see the notes after them.", "structure": {"cell": {"a": 6.56, "c": 7.822}, "sites": [["Li", "4d", 0, 0.5, 0.25], ["Sr", "2a", 0, 0, 0], ["Ge", "2b", 0, 0, 0.5], ["S", "8i", 0.1959, 0.1959, 0.3379]], "relaxed_in": "r²SCAN", "starting_structure": "a measured one from the Crystallography Open Database"}, "values": {"host_band_gap_eV": 3.25, "stable_charges": null, "transition_levels": [{"charges": "+1/-1", "above_valence_band_eV": null, "below_conduction_band_eV": null}]}, "ground_state": {"method": "r²SCAN", "program": "our DFT code", "energy_above_hull_meV_per_atom": 0, "magnetic_order": "none"}, "notes_on_the_results": {"notes": ["VASP then ran HSE06 on three of the defect's structures and on the perfect cell, with the atoms held. Those are the states that were stable in r²SCAN or might become so, and the hybrid hasn't tested any other charge. The valence-band top is the perfect cell's highest level, moved by r²SCAN's step from its k-point to the true top, and the gap of 3.2 eV is HSE06's by our DFT code.", "As the Fermi level rises through the gap, the defect's charge seems to go from +1 to −1. (+1/−1) isn't settled: at a charge of 0, the study in r²SCAN, with self-interaction taken out, traps its hole, and the hybrid binds it less than that study does, and by under 0.6 eV if at all, on a structure from that study. Whatever that state's energy, the charges +1 and −1 cross 0.30 eV above the valence-band top and 2.95 eV below the conduction-band bottom, so the acceptor level is at least that deep. The charge of +1 may not be stable at all, since the state at a charge of 0 may lie lower.", "Counting from the valence-band top, the study from r²SCAN's energies, in the same gap, has (+1/0) unsettled at 0.04 eV; (0/−1) at 0.41 eV. That study's energy at a charge of 0 isn't plain r²SCAN's, whose self-interaction tends to spread a carrier. The trapped hole's energy is taken from its orbital, as calculated in the same structure without that carrier.", "At a charge of −1, it has 8 S at 3.09 to 3.32 Å and 3 Li at 3.74 Å, where Sr had 8 S at 3.09 to 3.21 Å and 3 Li at 3.82 Å. At a charge of +1, it has 7 S at 2.92 to 3.22 Å and 3 Li at 3.39 to 3.54 Å, where Sr had 8 S at 3.09 to 3.21 Å (of which 1 S is now 3.80 Å away), and lies 0.4 Å off the site, and one S atom has moved 0.9 Å towards the defect's site, and two S have formed a bond of 2.11 Å.", "With self-interaction taken out, the study in r²SCAN traps a hole 0.41 eV from the valence-band top, at a charge of 0. Methods can differ by half an eV or more on such a carrier, even on one structure.", "These further numbers aren't settled. A state at a charge of 0 isn't counted, since a carrier is bound less than in r²SCAN with its self-interaction taken out. If it is counted, then by HSE06's own states, at +1, 0 and −1, the metastable (0/−1) lies 0.03 eV above the valence-band top. The energy of so spread a hole depends on the cell. At its one k-point, the perfect crystal's highest filled level lies 0.32 eV below the valence-band top, and the hole gains up to 0.13 eV by exchange with itself.", "HSE06 often makes so wide a gap too narrow, by a few tenths of an eV or, in the widest, by over 2 eV, so levels may lie further from one edge or both than is given, and one just inside the true gap may be missed."]}, "run_times": {"this_property": ["Our DFT code, r²SCAN single point (8 atoms, 75 k-points): 6 s on 4 vCPUs (Intel Xeon).", "Our DFT code, HSE06 single point with band energies (8 atoms, 75 k-points, bands at 3 k-points): 24 s on 16 vCPUs (AMD EPYC).", "Our DFT code, r²SCAN single point with band energies (8 atoms, 5×5×5 k-mesh, bands at 4 k-points): 5 s on 4 vCPUs (Intel Xeon).", "Our DFT code, r²SCAN DFPT Γ-point phonons, permittivity and Born charges with their ground state (8 atoms, 5×5×5 k-mesh, further k-points of its own for the field's response): 18 s on 16 vCPUs (AMD EPYC).", "pydefect, finite-size charge corrections, 27 runs: 1 to 3 s each on 4 vCPUs (AMD EPYC), summing to 51 s.", "Its runs, timed or not, include those on the perfect crystal, and the semilocal search for the defect's structures."]}}